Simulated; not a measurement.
{"what": "Modifying a surface, as before an etch: OH replaced by Br, on hydroxylated monoclinic ZrO₂(001), with 7.5 bridging OH per nm²", "coverage": "4 exchanges in the cell, which is 3.7 per nm², or 1 for each (1×1) cell of the unreconstructed face", "series": "The coverage changes, through 1, 2, 4, 6 and 8 in the cell.", "method": "Plane-wave PAW DFT in our DFT code, with a smooth cutoff centred on 570 eV, a Γ-centred 2×2 mesh, a dipole correction, and Gaussian smearing of 0.02 eV, extrapolated to zero. Slabs and gases were relaxed in r²SCAN+rVV10. RPBE, rev-vdW-DF2 and HSE06 are single points on the r²SCAN+rVV10 structures and lattice, and of those only rev-vdW-DF2 has dispersion. The cell keeps the untreated lattice, so a modified layer can be strained. Energies have no zero-point, thermal or spin–orbit terms, and none is a barrier. Each slab's energy had a search for lower electronic states, spin-polarised ones included (a lighter one in HSE06). Each gas is the lowest of a few shapes, in each functional's own lowest spin, which needn't be the measured ground state.", "starting_surface": "Zr₃₂H₁₆O₇₂, over 107.3 Å². The slab was cut from the bulk crystal, with 4 trilayers, of which the lowest is held. Water was split on it, at places that were sought with the learned potential PET-MAD and ranked in r²SCAN+rVV10. Its back has the same ending, which is held too.", "search": "Basin hopping with short anneals, on the learned potentials PET-MAD-XS and PET-MAD-S (1.6), which have no spin, tried 8,566 structures, with the added atoms on the surface, in its bonds and beneath it. The lowest structures on like materials and with other added elements were also tried here, first on a learned potential. The structure shown was missed by this coverage's own search, and made from the lowest on a material with other elements of the same groups. The surface's own atoms could move, but none was added or lost beyond the exchange, which fixes only the net composition. A structure didn't count if a molecule had come off (but for a hydride that hydrogen bonds hold), if two like added atoms had bonded, if one lay among the held atoms, or if it stood over 6 Å above the starting top. DFT calculated 17 of them and relaxed 17, with PET-MAD-S choosing the optimiser's steps. The lowest in this cell needn't be the real surface's form, nor one that it can reach.", "known_errors": "This surface's values haven't been checked against measurements. On elemental metals, r²SCAN+rVV10 overbound 14 measured adatoms by a mean 12% of their bonds (0.41 eV), and RPBE erred by 5%. Against nine measured enthalpies of reactions among main-group gases, the bare electronic energies were off by a mean 2% (0.16 eV) in r²SCAN+rVV10, 8% in RPBE, 5% in rev-vdW-DF2 and 2% in HSE06. Against four of tungsten's fluorides, which also lack spin–orbit coupling, r²SCAN+rVV10 overbound by a mean 7% (0.9 eV). Removal energies haven't been checked against measurements, and aren't etch rates. They can jump by several eV between coverages, with how well the hole heals. Of about 1,600 whose remaining atoms another calculation also reached, a fifth were over 10% lower with the rest in its lowest known form. RPBE's removal energies can be far below the others'. In one test each on Si, TiN and HfO₂, relaxing the slabs in RPBE at its own volume raised them by 1, 5 and 19% (up to 0.65 eV), which closed under a fifth of that difference. A second search, twice as hard and from another seed, ended over 0.05 eV a cell above or below the first in 3 of 78 plain overlayers, and in 33 of 76 rebuilt layers. Those 33 differed by a median 3% of the mean reaction energy (0.04 eV), and four by over 10%. On the same structures and one k-point, VASP differed from our DFT code by a mean 0.7% in both 173 reaction energies (0.01 eV) and 100 removal energies (0.03 eV).", "lowest_structure_in_r²SCAN+rVV10": "The added atoms lie on the surface, and break none of its back bonds.", "reaction_energies_eV (negative is downhill)": [{"reaction": "OH(surface) + HBr(g) → Br(surface) + H₂O(g)", "mean_from_the_starting_surface": {"r²SCAN+rVV10": -0.05, "RPBE": -0.06, "rev-vdW-DF2": -0.04, "HSE06": -0.04}, "methods_on_its_sign": "they agree", "mean_from_2_to_4_in_the_cell": {"r²SCAN+rVV10": -0.07, "RPBE": -0.03, "rev-vdW-DF2": -0.05, "HSE06": -0.04}}, {"reaction": "OH(surface) + 1/2 Br₂(g) → Br(surface) + 1/2 O₂(g) + 1/2 H₂(g)", "mean_from_the_starting_surface": {"r²SCAN+rVV10": 1.91, "RPBE": 1.83, "rev-vdW-DF2": 1.94, "HSE06": 2.04}, "methods_on_its_sign": "they agree"}], "the_modified_layer": {"about": "All in r²SCAN+rVV10, as means over each group. For the surface's own atoms, two numbers are the values before and after the modification. Bonds are judged by distance. A back bond joins two of the starting surface's atoms, other than H and terminal groups, and counts as broken once it's 25% longer or another atom has gone into it. ICOHP (more negative for a stronger covalent bond, and not a bond energy) and the bond order ICOBI come from our DFT code's own, still provisional projection, and compare only between bonds of the same elements. Bader's charges are left out where their basins are in doubt. Löwdin's depend on the projection, and show only trends.", "added_atoms": [{"atoms": "2 Br, bonded to 1 Zr", "height_over_those_Å": 2.46, "Bader_charge_e": -0.67, "Löwdin_charge_e": -0.42, "Br–Zr": {"length_Å": 2.733, "ICOHP_eV": -3.09, "ICOBI": 0.6}}, {"atoms": "2 Br, bonded to 2 Zr", "height_over_those_Å": 1.95, "Bader_charge_e": -0.66, "Löwdin_charge_e": -0.3, "Br–Zr": {"length_Å": 2.762, "ICOHP_eV": -2.88, "ICOBI": 0.49}}], "lowest_and_highest_added_atom_over_the_starting_top_Å": [0.07, 0.89], "mean_distance_to_the_nearest_like_added_atom_Å": {"Br": 5.03}, "the_surface's_atoms": [{"atoms": "6 Zr, bonded to 1 Br of the added atoms", "rise_Å": -0.01, "Bader_charge_e": [2.66, 2.6], "change_of_Löwdin_charge_e": -0.08, "back_bonds_an_atom": {"before": 6.3, "kept": 5.0, "lost_in_the_exchange": 1.3}, "kept_back_bonds": {"to": "O", "length_Å": [2.147, 2.11], "ICOHP_eV": [-4.2, -4.75], "ICOBI": [0.549, 0.642]}}], "broken_back_bonds_in_the_cell": 0}, "levels_eV": {"about": "The edges are the highest filled and lowest empty levels on the mesh, from the vacuum over the top face. The whole slab's are often states of its untreated back, so the upper half's take only levels with a third or more of their weight above about the starting slab's middle, and can jump by 1 eV or more as a level crosses that share. They are a thin slab's, which may be surface states, and aren't the bulk's ionisation energy or electron affinity.", "edges": {"r²SCAN+rVV10": {"before": {"whole_slab": [-7.09, -2.69], "upper_half": [-7.09, -2.69]}, "after": {"whole_slab": [-7.44, -3.88], "upper_half": [-7.44, -3.88]}}, "HSE06": {"before": {"whole_slab": [-7.84, -2.32], "upper_half": [-7.84, -2.32]}, "after": {"whole_slab": [-7.95, -3.51], "upper_half": [-7.95, -3.51]}}}, "rise_of_the_vacuum_level_over_the_held_atoms'_potential": {"r²SCAN+rVV10": 1.16, "RPBE": 1.16, "rev-vdW-DF2": 1.07, "HSE06": 1.15}}, "other_structures": {"others_that_r²SCAN+rVV10_relaxed_to_within_0.01_to_0.2_eV_a_cell": 4, "some_with_other_sites_or_bonds (which needn't be the next lowest)": [{"r²SCAN+rVV10_energy_above_this_one_eV_a_cell": 0.1, "added_atoms": "3 Br bonded to 2 Zr; 1 Br bonded to 1 Zr. Broken bonds of the surface's own: 0."}, {"r²SCAN+rVV10_energy_above_this_one_eV_a_cell": 0.29, "added_atoms": "2 Br bonded to 1 Zr; 2 Br bonded to 2 Zr. Broken bonds of the surface's own: 2."}]}, "structure": {"about": "Relaxed in r²SCAN+rVV10, in Cartesian Å, and without its 76 deepest atoms.", "cell": [[10.255, 0.0, 0.0], [0.0, 10.464, 0.0], [0.0, 0.0, 31.0]], "added": ["Br 9.92 6.45 14.44", "Br 4.79 6.45 14.44", "Br 8.03 1.86 13.62", "Br 2.90 1.86 13.62"], "others": ["H 8.66 8.40 13.65", "H 3.53 8.40 13.65", "H 1.94 6.21 13.58", "H 7.06 6.21 13.57", "O 8.17 8.99 13.03", "O 3.04 8.99 13.03", "O 2.32 6.31 12.69", "O 7.45 6.31 12.69", "O 0.43 4.16 12.36", "O 5.56 4.16 12.36", "O 0.57 9.57 12.17", "O 5.70 9.57 12.17", "Zr 9.25 5.48 11.97", "Zr 4.12 5.48 11.97", "Zr 9.16 0.01 11.87", "Zr 4.03 0.01 11.87", "Zr 1.73 8.06 11.55", "Zr 6.86 8.06 11.55", "Zr 6.67 2.86 11.47", "Zr 1.54 2.86 11.47", "O 0.02 1.60 11.16", "O 5.15 1.60 11.16", "O 0.04 6.90 11.15", "O 5.17 6.91 11.15", "O 8.34 3.96 10.69", "O 3.21 3.96 10.69", "O 8.40 9.18 10.47", "O 3.27 9.18 10.47", "O 7.89 1.23 10.33", "O 2.76 1.23 10.32", "O 2.84 6.53 10.23", "O 7.97 6.53 10.23", "O 0.87 3.55 9.62", "O 5.99 3.55 9.62", "O 0.94 8.74 9.60", "O 6.07 8.74 9.60"]}, "beyond_DFT": {"method": "The RPA is exact exchange and the random-phase approximation's correlation on PBEsol's orbitals, in our DFT code, as single points without spin on the r²SCAN+rVV10 structures, and rSE adds renormalised single excitations. The slabs have one shifted k-point, or 2×2 where that needed a large correction, and 10 Å or more of vacuum, and the response a cutoff of 200 eV, with our DFT code's own corrections for the mesh and that cutoff. A 2×2 mesh moved three such energies by at most 2%, and six with large corrections by 1 to 22% (about 0.02 eV at most). 400 eV moved three on Si(100) by about 1%. These values haven't been checked against measurements.", "k_mesh": "1×1", "reaction": "OH(surface) + HBr(g) → Br(surface) + H₂O(g)", "mean_from_the_starting_surface_eV": {"RPA": -0.04, "RPA+rSE": 0.02}, "doubts": ["rSE may overbind on a metal with an empty d shell: against 13 measured adsorptions on TiO₂ it did so by a mean 29% (0.23 eV), where the plain RPA erred by 8%."]}, "run_times": ["r²SCAN+rVV10 relaxation of the starting surface in our DFT code, with other functionals' single points (120 atoms): 1,897 s on 16 vCPUs (Intel Xeon).", "r²SCAN+rVV10 relaxations of a gas in our DFT code, with other functionals' single points, 5 runs (2 to 3 atoms): 29 to 800 s each on 8 vCPUs (AMD EPYC).", "relaxations with the treatment undone, on the learned potential PET-MAD-S (1.6): 159 s on 16 vCPUs (Intel Xeon 6975P-C).", "HSE06 single points in our DFT code, from r²SCAN+rVV10's states (120 atoms): 1,622 s on 32 vCPUs (AMD EPYC 9755).", "basin hopping on the learned potentials PET-MAD-XS and PET-MAD-S (1.6), 2 runs (116 atoms): 1,012 to 1,198 s each on 16 vCPUs (Intel Xeon).", "r²SCAN+rVV10 relaxations of a coverage's candidates in our DFT code, with other functionals' single points, 2 runs (116 atoms): 1,036 to 6,059 s each on 16 vCPUs (AMD EPYC 9755).", "relaxations with a learned potential, and not DFT, 2 runs (116 atoms): 2 s each on one shared H100.", "a look for atoms to remove, on the learned potential PET-MAD-S (1.6): 1 s on 16 vCPUs (Intel Xeon 6975P-C).", "HSE06 single points in our DFT code, from r²SCAN+rVV10's states (116 atoms): 48 s on one H100.", "the RPA on PBEsol's orbitals, in our DFT code, 3 runs (3 to 120 atoms): 14 to 50 s each on one H100.", "the RPA on PBEsol's orbitals, in our DFT code (2 atoms): 13 s on one H200."]}